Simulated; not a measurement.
{"material": "amorphous SiO₂/largely crystalline HfO₂ with an oxide layer of 50% Dy and 50% Pr", "family": "dipole layers between amorphous silica and largely crystalline hafnia", "design": {"dopant": "Pr", "codopant": "Dy", "share": 50}, "added_cations_1e14_per_cm2": {"Dy": 3.63, "Pr": 3.63}, "method": "Learned potentials made this structure. NEP89 quenched the two films, and PET-MAD relaxed them, and then, with every mass set to 25 u, melted the middle of the stack at 5000 K, held it at 3200 K for 4.5 ps, cooled it to 1400 K in 9 ps and then to 100 K, and relaxed it. r²SCAN in our DFT code at 500 eV (PAW, Γ point, dipole correction) then relaxed it for up to 12 steps, towards 0.12 eV/Å. Atoms tagged 0 stayed where the potentials put them, and those tagged 2 moved as one body. The undoped stacks' and crystalline oxides' values were calculated beforehand in our DFT code, with the same PAW files. A threshold shift is the vacuum step of a blank, which is the same stack with a layer of HfO₂, less this stack's. The learned potential is poor for open 4f shells, so it melted Y in place of Dy, and only the DFT relaxation tells the two apart. There Dy is trivalent, with its 4f electrons held in the core, so their levels are left out of the gap. The learned potential is poor for open 4f shells, so it melted La in place of Pr, and only the DFT relaxation tells the two apart. There Pr is trivalent, with its 4f electrons held in the core, so their levels are left out of the gap.", "check_against_measurements": "This method missed its check: for six elements, differences between mean shifts were 0.32 V off, where 0.25 was allowed and predicting no change gives 0.44. That supports a large change's direction, and not its size. The other quantities are unchecked. Measured with Dy alone, in other stacks: about −0.25 V from a 1 nm cap, of which an unknown share reached the interface (Van Elshocht et al., Journal of Vacuum Science and Technology B 27, 209, 2009). No measured shift was compared for Pr.", "limits": "There is no silicon channel, gate metal or fixed charge, and the layer was put at the interface by hand. The potentials have no explicit long-range electrostatics. PET-MAD's energies favour large dipoles more than r²SCAN's do, so it probably exaggerates differences between layers. The slab's free faces can set its gap. The melt's height is fixed by an assumed volume for each oxide, which the added thickness mostly repeats.", "note": "This is one small glass. Its step scatters from glass to glass by 0.6 to 1.2 V, depending on the layer, so only the mean of many is a prediction. A state's shares are as our DFT code divides it among the atoms, and another division would give other shares.", "caution": "Some of these results are doubtful; see the notes after them.", "zero_of_the_shifts": "The blank only adds HfO₂ to HfO₂, which should shift nothing, yet its vacuum step lies 0.26 ± 0.05 V from that of the stack with no layer, for an unknown cause. So the zero of these shifts is unsure by about that much, and those from the blank were mostly more negative than the measured ones.", "threshold_shift_of_all_cells_V": {"mean": -0.549, "standard_error": 0.068, "cells": 128, "mean_from_the_stack_with_no_layer": -0.284}, "r2SCAN": {"vacuum_step_hafnia_less_silica_eV": -0.502, "slab_gap_eV": 4.026, "highest_filled_state_shares": {"O": 0.95, "Si": 0.0, "Hf": 0.05, "Dy": 0.0, "Pr": 0.0}, "lowest_empty_state_shares": {"O": 0.39, "Si": 0.01, "Hf": 0.11, "Dy": 0.02, "Pr": 0.46}, "threshold_shift_V": -0.414, "largest_force_left_eV_per_angstrom": 0.105, "dopants": {"Dy": {"effective_coordination_number": 4.75, "oxygen_bond_angstrom": 2.221, "share_of_its_oxygens_on_Si": 0.65, "share_of_its_oxygens_on_Hf": 0.35}, "Pr": {"effective_coordination_number": 5.37, "oxygen_bond_angstrom": 2.42, "share_of_its_oxygens_on_Si": 0.36, "share_of_its_oxygens_on_Hf": 0.68}}, "Si_O_Si_bridges": 41, "oxygens_on_one_Si": 14, "O_O_bonds": 0}, "structure_from_the_learned_potentials": {"cell_angstrom": [10.5, 10.5, 30.0], "elements": "O O O O O O O O O O Si O O Si O Si O Si Si Si O O Si O Si Si O O O O O O O O O Si Si Si Si O O O O Si Si Si Si O O O O O O Si O Si Si Si O Si Si O O O Si O O O O O O O O O Hf O O Hf O O O O Hf Hf O Hf Hf O O O O O O O Hf Hf Hf O O O Hf O O O O Hf O O O O O Hf Hf O O O O Hf O O O Hf Hf O O Hf Hf O O O Hf O Hf O O Hf Hf O Hf O Hf O O O O O Dy O O O O O Dy Dy Pr Pr O Pr O Pr O O Dy O", "tags": "11111101011001100110110011000111111010000000110010101101010001010100000021221212222211112112111112211221111222121222221121212211222221111121221111111111111111111111", "positions_angstrom": [[2.544, 6.788, 12.301], [4.516, 0.749, 13.348], [5.434, 0.254, 10.931], [10.296, 10.466, 11.28], [9.942, 5.254, 11.528], [1.495, 8.607, 13.824], [4.453, 9.65, 7.087], [10.066, 0.653, 13.775], [8.537, 1.467, 6.638], [8.353, 7.096, 10.849], [3.362, 5.404, 11.857], [7.376, 3.233, 5.325], [0.946, 4.693, 7.327], [3.47, 3.696, 17.18], [3.104, 1.638, 11.213], [6.876, 3.673, 9.249], [5.668, 2.308, 6.85], [4.045, 0.426, 11.817], [1.954, 2.765, 10.82], [7.638, 4.477, 6.366], [7.628, 4.64, 10.292], [6.98, 2.1, 9.7], [7.037, 1.801, 6.111], [3.736, 7.984, 9.146], [10.091, 1.282, 12.288], [9.708, 10.052, 9.808], [4.227, 7.091, 6.739], [0.634, 2.072, 6.919], [2.06, 8.692, 7.221], [8.676, 2.065, 12.092], [2.478, 4.263, 11.151], [4.464, 5.984, 10.844], [6.374, 3.491, 12.495], [8.21, 9.542, 10.19], [7.632, 8.881, 12.729], [10.15, 5.696, 7.351], [7.512, 8.433, 11.167], [1.544, 3.213, 7.657], [5.978, 0.838, 9.498], [6.539, 0.26, 5.734], [0.088, 8.867, 9.053], [5.784, 6.479, 8.716], [7.687, 3.846, 7.864], [4.573, 2.698, 7.976], [2.799, 8.307, 12.934], [4.959, 7.182, 9.904], [0.469, 8.68, 7.471], [9.09, 5.178, 6.226], [5.95, 8.133, 10.775], [5.279, 3.87, 8.891], [3.25, 9.471, 11.875], [10.352, 9.984, 6.695], [0.721, 2.349, 11.79], [7.767, 2.977, 13.085], [9.738, 0.863, 8.826], [9.938, 5.287, 13.182], [5.798, 6.813, 7.109], [8.891, 5.667, 10.348], [4.536, 1.378, 8.932], [9.944, 0.983, 7.225], [3.575, 8.362, 7.557], [3.979, 8.055, 14.04], [6.461, 5.6, 6.28], [4.35, 3.924, 15.84], [6.073, 9.755, 6.95], [3.918, 4.743, 13.23], [9.519, 5.755, 8.844], [6.605, 8.215, 6.798], [3.15, 3.108, 7.316], [6.627, 10.364, 8.366], [1.504, 2.949, 9.244], [10.481, 7.232, 6.954], [4.652, 1.356, 22.857], [3.346, 2.14, 17.629], [1.15, 8.077, 24.247], [1.148, 9.331, 22.664], [8.192, 1.304, 19.895], [6.399, 5.493, 23.146], [1.345, 0.056, 19.022], [1.152, 6.606, 22.859], [6.398, 4.118, 24.617], [8.146, 9.333, 22.664], [9.9, 5.494, 23.147], [4.652, 2.826, 24.248], [3.76, 7.153, 16.999], [0.984, 4.415, 20.556], [9.91, 8.228, 17.73], [1.991, 4.254, 16.653], [8.15, 6.609, 22.857], [4.542, 2.232, 20.258], [2.944, 5.188, 20.905], [1.153, 4.08, 22.667], [4.912, 7.506, 19.295], [6.311, 10.171, 20.607], [0.069, 4.146, 17.438], [1.096, 9.191, 20.528], [10.204, 1.484, 19.291], [2.902, 1.678, 24.674], [2.9, 4.119, 24.625], [2.934, 10.447, 21.073], [6.364, 1.62, 19.21], [9.895, 1.68, 24.674], [2.902, 6.93, 24.675], [6.2, 5.529, 21.045], [4.159, 10.204, 18.806], [4.81, 4.252, 20.449], [6.508, 3.573, 19.409], [6.399, 9.37, 24.622], [8.15, 1.361, 22.848], [4.65, 6.608, 22.855], [3.91, 4.637, 18.497], [9.898, 0.243, 23.147], [2.954, 1.296, 19.447], [6.399, 6.927, 24.674], [9.9, 6.929, 24.673], [4.656, 9.332, 22.662], [4.647, 4.081, 22.666], [2.9, 0.244, 23.147], [1.451, 8.039, 17.921], [10.058, 0.09, 21.01], [1.149, 1.356, 22.864], [4.503, 9.093, 20.473], [4.652, 8.077, 24.246], [9.928, 8.215, 19.935], [2.9, 9.37, 24.616], [8.15, 2.827, 24.243], [2.887, 6.629, 18.798], [0.145, 2.063, 17.415], [8.15, 4.085, 22.661], [6.404, 1.676, 24.671], [8.149, 8.078, 24.248], [9.898, 4.121, 24.618], [6.402, 0.241, 23.146], [9.949, 5.489, 21.094], [5.244, 9.373, 16.336], [6.01, 7.614, 17.438], [8.324, 9.661, 20.088], [6.793, 1.35, 17.38], [1.15, 2.829, 24.251], [6.839, 5.848, 17.569], [2.901, 5.491, 23.151], [9.895, 9.371, 24.619], [1.424, 2.451, 20.136], [6.738, 7.415, 15.466], [0.839, 4.954, 13.886], [7.242, 2.17, 14.429], [9.833, 8.864, 13.827], [9.326, 10.255, 18.37], [9.378, 6.657, 13.889], [8.969, 3.778, 16.368], [8.7, 4.246, 13.628], [9.644, 6.236, 17.276], [5.049, 2.836, 13.995], [8.129, 5.701, 15.705], [8.708, 1.336, 16.154], [2.707, 5.79, 14.914], [1.259, 5.417, 18.842], [8.02, 5.412, 19.642], [9.83, 3.634, 19.278], [3.114, 9.457, 16.711], [7.628, 8.29, 18.612], [2.673, 7.928, 20.392], [5.898, 8.964, 14.285], [9.596, 9.055, 15.948]]}, "structure_after_r2SCAN": {"cell_angstrom": [10.5, 10.5, 30.0], "elements": "O O O O O O O O O O Si O O Si O Si O Si Si Si O O Si O Si Si O O O O O O O O O Si Si Si Si O O O O Si Si Si Si O O O O O O Si O Si Si Si O Si Si O O O Si O O O O O O O O O Hf O O Hf O O O O Hf Hf O Hf Hf O O O O O O O Hf Hf Hf O O O Hf O O O O Hf O O O O O Hf Hf O O O O Hf O O O Hf Hf O O Hf Hf O O O Hf O Hf O O Hf Hf O Hf O Hf O O O O O Dy O O O O O Dy Dy Pr Pr O Pr O Pr O O Dy O", "tags": "11111101011001100110110011000111111010000000110010101101010001010100000021221212222211112112111112211221111222121222221121212211222221111121221111111111111111111111", "positions_angstrom": [[2.519, 6.849, 12.203], [4.466, 0.732, 13.313], [5.428, 0.269, 10.93], [10.288, 10.464, 11.265], [10.009, 5.303, 11.434], [1.447, 8.692, 13.713], [4.453, 9.65, 7.087], [10.007, 0.733, 13.706], [8.537, 1.467, 6.638], [8.318, 7.102, 10.799], [3.328, 5.454, 11.766], [7.376, 3.233, 5.325], [0.946, 4.693, 7.327], [3.488, 3.76, 16.874], [3.147, 1.752, 11.212], [6.876, 3.673, 9.249], [5.668, 2.308, 6.85], [4.016, 0.472, 11.77], [1.95, 2.822, 10.809], [7.638, 4.477, 6.366], [7.649, 4.632, 10.284], [6.986, 2.094, 9.668], [7.037, 1.801, 6.111], [3.736, 7.984, 9.146], [10.069, 1.325, 12.214], [9.713, 10.054, 9.791], [4.227, 7.091, 6.739], [0.634, 2.072, 6.919], [2.06, 8.692, 7.221], [8.675, 2.096, 11.906], [2.406, 4.349, 11.068], [4.482, 6.004, 10.812], [6.306, 3.457, 12.259], [8.211, 9.544, 10.113], [7.648, 8.955, 12.622], [10.15, 5.696, 7.351], [7.508, 8.454, 11.095], [1.544, 3.213, 7.657], [5.978, 0.838, 9.498], [6.539, 0.26, 5.734], [0.088, 8.867, 9.053], [5.784, 6.479, 8.716], [7.687, 3.846, 7.864], [4.573, 2.698, 7.976], [2.74, 8.386, 12.815], [4.964, 7.2, 9.886], [0.469, 8.68, 7.471], [9.09, 5.178, 6.226], [5.937, 8.176, 10.743], [5.279, 3.87, 8.891], [3.165, 9.553, 11.743], [10.352, 9.984, 6.695], [0.738, 2.364, 11.775], [7.719, 3.009, 12.86], [9.738, 0.863, 8.826], [9.916, 5.324, 13.08], [5.798, 6.813, 7.109], [8.89, 5.677, 10.326], [4.536, 1.378, 8.932], [9.944, 0.983, 7.225], [3.575, 8.362, 7.557], [3.917, 8.168, 13.915], [6.461, 5.6, 6.28], [4.422, 4.074, 15.597], [6.073, 9.755, 6.95], [3.917, 4.772, 13.096], [9.519, 5.755, 8.844], [6.605, 8.215, 6.798], [3.15, 3.108, 7.316], [6.627, 10.364, 8.366], [1.504, 2.949, 9.244], [10.481, 7.232, 6.954], [4.614, 1.477, 22.448], [3.392, 2.191, 17.245], [1.112, 8.198, 23.838], [1.109, 9.452, 22.255], [8.147, 1.392, 19.494], [6.361, 5.614, 22.738], [1.313, 0.141, 18.61], [1.114, 6.726, 22.45], [6.36, 4.239, 24.208], [8.108, 9.454, 22.255], [9.862, 5.615, 22.738], [4.614, 2.946, 23.84], [3.703, 7.179, 16.674], [0.949, 4.503, 20.157], [9.815, 8.261, 17.416], [2.013, 4.267, 16.326], [8.111, 6.729, 22.448], [4.478, 2.319, 19.883], [2.9, 5.32, 20.501], [1.115, 4.201, 22.258], [4.858, 7.594, 18.949], [6.266, 10.266, 20.21], [0.041, 4.201, 17.037], [1.06, 9.309, 20.141], [10.162, 1.573, 18.915], [2.864, 1.799, 24.265], [2.861, 4.24, 24.216], [2.882, 10.556, 20.677], [6.298, 1.675, 18.833], [9.857, 1.8, 24.265], [2.864, 7.05, 24.266], [6.165, 5.641, 20.648], [4.093, 10.281, 18.436], [4.79, 4.331, 20.081], [6.473, 3.621, 19.074], [6.361, 9.49, 24.213], [8.112, 1.482, 22.439], [4.612, 6.729, 22.446], [3.876, 4.706, 18.18], [9.859, 0.364, 22.739], [2.907, 1.39, 19.059], [6.36, 7.048, 24.265], [9.862, 7.05, 24.264], [4.618, 9.453, 22.253], [4.609, 4.202, 22.257], [2.861, 0.364, 22.738], [1.379, 8.101, 17.536], [10.028, 0.208, 20.61], [1.111, 1.477, 22.455], [4.451, 9.187, 20.094], [4.613, 8.198, 23.838], [9.897, 8.33, 19.571], [2.862, 9.491, 24.207], [8.112, 2.948, 23.834], [2.831, 6.695, 18.484], [0.151, 2.131, 17.043], [8.112, 4.206, 22.252], [6.366, 1.797, 24.262], [8.111, 8.199, 23.839], [9.86, 4.242, 24.209], [6.364, 0.362, 22.737], [9.932, 5.6, 20.684], [5.27, 9.416, 16.119], [5.966, 7.666, 17.141], [8.28, 9.764, 19.72], [6.729, 1.413, 17.019], [1.112, 2.95, 23.842], [6.773, 5.882, 17.274], [2.863, 5.612, 22.742], [9.857, 9.491, 24.21], [1.389, 2.539, 19.754], [6.618, 7.411, 15.154], [0.774, 5.001, 13.85], [7.207, 2.187, 14.188], [9.773, 8.894, 13.613], [9.29, 10.346, 17.994], [9.326, 6.704, 13.722], [8.915, 3.793, 16.036], [8.618, 4.304, 13.382], [9.548, 6.269, 16.974], [5.04, 2.85, 13.846], [8.002, 5.707, 15.44], [8.724, 1.344, 15.86], [2.764, 5.869, 14.75], [1.223, 5.483, 18.432], [7.998, 5.406, 19.277], [9.797, 3.71, 18.888], [3.039, 9.483, 16.384], [7.626, 8.339, 18.269], [2.622, 8.043, 20.015], [5.867, 9.073, 14.098], [9.407, 9.117, 15.66]]}, "notes_on_the_results": {"known_limit": "Where our DFT code holds a lanthanide's 4f shell in the core, it uses pslibrary's PAW files with an added f projector. That projector was set by agreement with VASP, so a repeat in VASP isn't wholly independent. "}, "run_times": ["melt and quench of 2 cells with the learned potential PET-MAD, 64 runs (164 atoms): 3,172 to 6,674 s each on 4 vCPUs (AMD EPYC, Intel Xeon).", "r²SCAN relaxation in our DFT code, 128 runs (164 atoms): 151 to 1,107 s each on 16 vCPUs (AMD EPYC, Intel Xeon).", "HSE06 single point in our DFT code, 4 runs (164 atoms): 592 to 872 s each on 16 vCPUs (AMD EPYC, Intel Xeon)."]}